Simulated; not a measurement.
{"formula": "PbMnCl6", "space_group": "C2/c", "property": "electric field gradients and quadrupole couplings", "method": {"name": "r²SCAN+U+rVV10 (U = 1.7 eV on Mn)", "program": "dft", "known_error": "In our tests on 74 crystals, none a known magnet or with a U, 83 quadrupole couplings lay typically 10% from the measured ones, but small ones can be far off, and in four salts with nearly degenerate d orbitals Fe's Mössbauer splittings were mostly 1.6 to 3 times too large."}, "notes": ["The gradients are for atoms at rest. Vzz is the tensor's principal value of largest size. A coupling is the size of eQVzz/h, for the isotope's tabulated quadrupole moment Q (Stone, IAEA, INDC(NDS)-0833, 2021). A site's number counts its element's sites in the structure's order.", "Spin–orbit coupling is left out, which can move the gradients at and beside Pb. In our tests it moved some heavy elements' by next to nothing, and Bi's in Bi₂Se₃ by over half.", "We haven't compared a gradient at Pb with measurement, so the known error doesn't cover it.", "The gradients are those of the magnetic state, whose order, uneven filling of the orbitals or slight distortion can give a site a gradient or an asymmetry that the structure's symmetry forbids. Where it makes a site's atoms differ, the largest is given. An NQR line leaves out the hyperfine field of that order, which would split it.", "The remaining notes are on the crystal's structure and ground state.", "In our tests on five chlorides and bromides, the gap in r²SCAN with a U was up to 1.5 eV too narrow.", "r²SCAN+U+rVV10 can choose the wrong magnetic order, or give one to a crystal that really has none."], "values": {"sites": {"Pb": {"Vzz_1e21_V_per_m2": 13.7, "asymmetry": 0.01}, "Mn": {"Vzz_1e21_V_per_m2": 0.38, "asymmetry": 0.78, "isotope": "55Mn", "quadrupole_coupling_size_MHz": 3.07, "highest_NQR_line_MHz": 0.842}, "Cl1": {"Vzz_1e21_V_per_m2": 17.6, "asymmetry": 0.55, "Vzz_axis": "towards a neighbouring Mn", "isotope": "35Cl", "quadrupole_coupling_size_MHz": 34.7, "highest_NQR_line_MHz": 18.2}, "Cl2": {"Vzz_1e21_V_per_m2": 16.6, "asymmetry": 0.31, "Vzz_axis": "towards a neighbouring Mn", "isotope": "35Cl", "quadrupole_coupling_size_MHz": 32.9, "highest_NQR_line_MHz": 16.7}, "Cl3": {"Vzz_1e21_V_per_m2": 17.8, "asymmetry": 0.51, "Vzz_axis": "towards a neighbouring Mn", "isotope": "35Cl", "quadrupole_coupling_size_MHz": 35.1, "highest_NQR_line_MHz": 18.3}}}, "structure": {"cell": {"a": 9.277, "b": 8.373, "c": 10.065, "beta": 92.57}, "sites": [["Pb", "4e", 0, 0.5499, 0.25], ["Mn", "4c", 0.25, 0.25, 0], ["Cl", "8f", 0.0201, 0.1837, 0.9296], ["Cl", "8f", 0.188, 0.5141, 0.0031], ["Cl", "8f", 0.1933, 0.2196, 0.2175]], "relaxed_in": "r²SCAN+U+rVV10 (U = 1.7 eV on Mn)", "starting_structure": "a guess, made by putting other elements into another crystal's structure, and relaxing or resizing it with learned potentials"}, "ground_state": {"method": "r²SCAN+U+rVV10", "program": "dft", "energy_above_hull_meV_per_atom": 15, "magnetic_order": "ferromagnetic"}, "notes_on_the_results": {"notes": ["By Löwdin's projections, Cl1's p orbital along the axis of Vzz holds 1.61 electrons, and the two across it 1.88 each on average; Cl2's p orbital along the axis of Vzz holds 1.62 electrons, and the two across it 1.87 each on average; Cl3's p orbital along the axis of Vzz holds 1.62 electrons, and the two across it 1.89 each on average. These counts move charge from anions to cations, so they compare only between sites with like neighbours, and to about 0.03 electron. In our tests such counts followed large changes of a gradient, but not always those of about 10%."]}, "run_times": {"this_property": ["r²SCAN+U+rVV10 single point with electric field gradients (16 atoms, 100 k-points, spin-polarised): 30 s on 16 vCPUs (AMD EPYC).", "r²SCAN+U+rVV10 single point (16 atoms, 100 k-points, spin-polarised): 53 s on 16 vCPUs (Intel Xeon).", "Together these used 22 vCPU-minutes."]}}